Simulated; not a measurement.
{"subject": "A step of wet etching: the Si–H bond of Si(SiH₃)₃–H, attacked in water by HF₂⁻, with no further water molecules", "context": "The cluster is a free molecule that stands for one site of silicon, with no lattice to hold it. The etchant is met in buffered and dilute HF. Clusters and etchants are crossed systematically, so this needn't be a workable etch, and one step's rate isn't a film's etch rate.", "cluster_smiles": "[SiH3][Si:1]([SiH3])([SiH3])[H:2]", "etchant_smiles": "[F-:3].F", "numbered_atoms": "1 is the centre, 2 leaves it, and 3 or an atom like it attacks. Protons on N, O, S and halogens are free to move, so the names are of the starting forms.", "total_charge": -1, "method": {"search": "A learned potential (OrbMol-v2), with a correction for the solvent that we fitted to DFT, searched at random for the complexes, intermediates and saddles, with protons passing directly or by way of the other molecules. It kept only paths on which the named etchant breaks the named bond, though a water may bind the centre too, and which leave the cluster's other bonds whole. So an attack by another of the molecules, on another bond or on a capping group may be faster. Most of that search ran on a quicker network that we taught to copy the potential, which then refined the lowest. All structures are closed shells, so no path by way of radicals, or of the solid's own electrons and holes, was searched.", "structures_and_vibrations": "B3LYP-D4 in PySCF, in a C-PCM continuum of water with SMD's radii (but at least 2 Å for metals), then converged the lowest candidates, followed each saddle downhill to both its ends by relaxations in short steps, and gave the vibrations, by differences of its forces. Its basis is def2-SVP on H to F, and def2-TZVP on heavier atoms without the main groups' f functions, with diffuse functions on N, chalcogens and halogens. Every structure, vibration and energy here is from DFT or beyond. ", "energies": "Final energies are single points by PySCF, in the def2-TZVPD basis with density fitting, in SMD's continuum of water at 25 °C, with SMD18's radii for Br and I and at least 2 Å for each metal. Elements past Kr have def2's scalar-relativistic core potentials, and there is no other relativity, no spin–orbit coupling and no counterpoise correction. The second continuum is C-PCM, with 1.2 times the van der Waals radii (1.32 Å for H, and at least 2.4 Å for metals) and no surface tensions. The values in a vacuum are on the same structures. There most ions with two or more negative charges don't bind their last electrons, which only the basis holds in. CCSD(T) is a composite estimate of its basis limit in a vacuum, with ωB97M-V's solvation energy added: Hartree–Fock in quadruple zeta, MP2's correlation extrapolated from triple and quadruple zeta (both by PySCF), and Psi4's DLPNO-CCSD(T) less its local MP2 in triple zeta, with its normal cut-offs, but for a tight one on pairs and looser ones on triples. The bases are jun-cc-pV(n+d)Z for H, B to F and Al to Cl, cc-pwCVnZ for the d block, and aug-cc-pwCVnZ less its highest diffuse shell for the heavier p block, with core potentials from Cu on. The d block's outer cores and the heavier p block's d shells are correlated, and other cores are frozen. On 14 small reactions of ours, the local approximation was 0.014 eV (0.6% of their mean size) from canonical CCSD(T) on average, and at most 0.04 eV (3%), and bound every complex a little too weakly.", "charges_and_bond_orders": "Charges, Wiberg's bond orders (both in intrinsic atomic orbitals) and frontier levels are ωB97M-V's in SMD. Atoms are numbered by their lines in that point's own structure, and angles are in degrees.", "free_energies": "A free energy adds to each method's energy the zero-point and thermal terms of a rigid rotor and harmonic oscillator, with Grimme's free-rotor entropy for soft modes, at 1 mol/L. Each state is the lowest arrangement that was found for it, with no symmetry number or entropy of conformers, so values are for one bond. Changes of conformer and of hydrogen bonds, the moves of protons away from an intermediate's centre or within the reactants' and products' complexes, and a metal's uptake of water are all taken to be fast.", "barriers_and_rates": "The barrier is the largest rise in free energy along the path, from the separate reactants, their complex, or any intermediate that is reached before that rise's top. B3LYP-D4, with estimated thermal terms, judges which minima off the path are so reached. But where such a minimum seemed deep enough to raise the barrier, and its way in lay within about 30 kJ/mol of that top, ωB97M-V at 25 °C settles it for all methods. Every method's barrier is along the path that is lowest by ωB97M-V, which needn't be its own lowest. Rates are Eyring's, with no tunnelling or recrossing. The continuum is that of pure water at 25 °C at every temperature, which is a rough stand-in for a hot or concentrated bath, and its own entropy is counted in the energy. Bringing molecules together costs a gas's entropy here, so a barrier from the separate reactants probably grows too fast with temperature, by roughly 15 kJ/mol in 100 K, and these rates give no reliable activation energy."}, "known_errors": "These calculations missed their check against measurements, in every method. On 31 measured rates of molecules in water, ωB97M-V's barriers are 13 kJ/mol (17%) off on average, which is over a hundredfold in rate. It orders 49 of 53 clearly different pairs of molecules' rates rightly, but its differences are about as far off as the measured ones are large. Against 19 etch rates of Si, Ge and their compounds, each taken as one site's barrier, it's 27 kJ/mol (30%) off, and orders only 16 of 21 clear pairs rightly, so it doesn't predict selectivities. Its 22 activation energies are 30 kJ/mol (51%) too low on average. No molecule tested an oxidation, fluoride's attack on Si, or any bond of Si or Ge but Si–O, and nothing tested HfO₂, ZrO₂, a low-k film or any III–V compound but AlN. For Si–Si and Si–H bonds, ωB97M-V's barriers are 4 kJ/mol (5%) off on average against five etch rates of silicon, in baths with no oxidant. The continuum alone hydrates a small ion too weakly, so with few waters the separate reactants lie too high, by tens of kJ/mol where there are none, and the levels above them are too low. The barrier can still be much higher, with so little water to carry a proton or hydrate the group that leaves. In our own tests, three new searches in place of the one, with an earlier and less thorough way of following them up, moved 102 barriers by 4 kJ/mol (6%) on average, 13 of them by over 10, and by at most 26. Converging and vibrating the structures again in a triple-zeta basis on every atom moved 21 smaller cases' barriers by 1.2 kJ/mol (1.4%) on average, and by at most 4. The forces leave out the grid's response. Adding it, on a finer grid, moved 34 structures' free energies by 0.3 kJ/mol on average (0.4% of a typical barrier), and by at most 3.", "separate_reactants": {"about": "The zero of every level is the cluster alone at 1 mol/L, and the etchant together with its waters at 1 mol/L, each in the continuum.", "cluster": {"centre": "Si2", "centre's_charge": -0.0, "centre's_neighbours": [{"atoms": "Si2–H8", "group": "H, which leaves", "length_ang": 1.491, "bond_order": 0.96, "charge": -0.09}, {"atoms": "Si2–Si1", "group": "SiH₃", "length_ang": 2.346, "bond_order": 1.0, "charge": 0.41, "angle_from_the_leaving_atom": 109}, {"atoms": "Si2–Si3", "group": "SiH₃", "length_ang": 2.346, "bond_order": 1.0, "charge": 0.41, "angle_from_the_leaving_atom": 109}, {"atoms": "Si2–Si4", "group": "SiH₃", "length_ang": 2.346, "bond_order": 1.0, "charge": 0.41, "angle_from_the_leaving_atom": 109}], "highest_filled_eV": -9.767, "lowest_empty_eV": 1.078}, "etchant_with_its_waters": {"molecules": "HF₂⁻", "highest_filled_eV": -11.583}}, "mechanism": "associative: the centre takes a new group, and the bond breaks afterwards", "lowest_path_found": [{"point": "the reactants' complex", "molecules": "Si₄H₁₀ + HF₂⁻", "free_energy_at_25_C_kJ_per_mol": {"ωB97M-V": 23.6, "PBE0-D3(BJ)": 31.1, "r²SCAN-D4": 23.7, "LC-ωPBE-D3(BJ)": 30.7, "CCSD(T)": 28.3, "ωB97M-V in C-PCM": 26.0}, "energy_without_thermal_terms_by_ωB97M-V_kJ_per_mol": -15.9, "centre": "Si2", "centre's_charge": 0.01, "centre's_neighbours": [{"atoms": "Si2–H5", "group": "H, which leaves", "length_ang": 1.496, "bond_order": 0.95, "charge": -0.12}, {"atoms": "Si2–Si1", "group": "SiH₃", "length_ang": 2.344, "bond_order": 1.0, "charge": 0.43, "angle_from_the_leaving_atom": 108}, {"atoms": "Si2–Si3", "group": "SiH₃", "length_ang": 2.344, "bond_order": 1.0, "charge": 0.43, "angle_from_the_leaving_atom": 108}, {"atoms": "Si2–Si4", "group": "SiH₃", "length_ang": 2.343, "bond_order": 1.0, "charge": 0.41, "angle_from_the_leaving_atom": 106}]}, {"point": "saddle 1", "what": "Between the two ends of its descents, Si2–F7 forms.", "unstable_mode_per_cm": "344i", "that_mode_mostly_changes": ["Si3–H12", "Si2–H5"], "free_energy_at_25_C_kJ_per_mol": {"ωB97M-V": 71.3, "PBE0-D3(BJ)": 80.6, "r²SCAN-D4": 77.3, "LC-ωPBE-D3(BJ)": 90.9, "CCSD(T)": 77.6, "ωB97M-V in C-PCM": 73.2}, "energy_without_thermal_terms_by_ωB97M-V_kJ_per_mol": 35.6, "centre": "Si2", "centre's_charge": 0.45, "centre's_neighbours": [{"atoms": "Si2–H5", "group": "H, which leaves", "length_ang": 1.502, "bond_order": 0.87, "charge": -0.17}, {"atoms": "Si2–Si1", "group": "SiH₃", "length_ang": 2.339, "bond_order": 0.96, "charge": 0.34, "angle_from_the_leaving_atom": 121}, {"atoms": "Si2–Si3", "group": "SiH₃", "length_ang": 2.54, "bond_order": 0.72, "charge": 0.11, "angle_from_the_leaving_atom": 84}, {"atoms": "Si2–Si4", "group": "SiH₃", "length_ang": 2.34, "bond_order": 0.96, "charge": 0.33, "angle_from_the_leaving_atom": 120}, {"atoms": "Si2–F7", "group": "F", "length_ang": 1.783, "bond_order": 0.34, "charge": -0.71, "hydrogen_bonds_accepted": 0, "angle_from_the_leaving_atom": 90}], "other_changing_bonds": [{"atoms": "Si3–H12", "length_ang": 1.512, "bond_order": 0.94}]}, {"point": "intermediate 1", "what": "an adduct", "molecules": "Si₄H₁₀F⁻ + HF", "free_energy_at_25_C_kJ_per_mol": {"ωB97M-V": 53.2, "PBE0-D3(BJ)": 55.4, "r²SCAN-D4": 47.6, "LC-ωPBE-D3(BJ)": 65.6, "CCSD(T)": 60.5, "ωB97M-V in C-PCM": 54.1}, "energy_without_thermal_terms_by_ωB97M-V_kJ_per_mol": 17.5, "centre": "Si2", "centre's_charge": 0.41, "centre's_neighbours": [{"atoms": "Si2–H5", "group": "H, which leaves", "length_ang": 1.706, "bond_order": 0.48, "charge": -0.32}, {"atoms": "Si2–Si1", "group": "SiH₃", "length_ang": 2.337, "bond_order": 0.96, "charge": 0.37, "angle_from_the_leaving_atom": 81}, {"atoms": "Si2–Si3", "group": "SiH₃", "length_ang": 2.337, "bond_order": 0.96, "charge": 0.37, "angle_from_the_leaving_atom": 81}, {"atoms": "Si2–Si4", "group": "SiH₃", "length_ang": 2.337, "bond_order": 0.96, "charge": 0.37, "angle_from_the_leaving_atom": 81}, {"atoms": "Si2–F6", "group": "F", "length_ang": 1.754, "bond_order": 0.38, "charge": -0.68, "hydrogen_bonds_accepted": 0, "angle_from_the_leaving_atom": 180}], "imaginary_modes_counted_as_real_per_cm": ["11i"]}, {"point": "saddle 2", "what": "Between the two ends of its descents, Si2–H5 breaks and H17 moves from F7 to H5.", "unstable_mode_per_cm": "110i", "that_mode_mostly_changes": ["F7–H17", "Si2–H5"], "free_energy_at_25_C_kJ_per_mol": {"ωB97M-V": 74.6, "PBE0-D3(BJ)": 77.4, "r²SCAN-D4": 65.1, "LC-ωPBE-D3(BJ)": 83.4, "CCSD(T)": 87.7, "ωB97M-V in C-PCM": 76.4}, "energy_without_thermal_terms_by_ωB97M-V_kJ_per_mol": 37.1, "centre": "Si2", "centre's_charge": 0.49, "centre's_neighbours": [{"atoms": "Si2–H5", "group": "H₂, which leaves", "length_ang": 2.096, "bond_order": 0.15, "charge": -0.25}, {"atoms": "Si2–Si1", "group": "SiH₃", "length_ang": 2.347, "bond_order": 0.97, "charge": 0.39, "angle_from_the_leaving_atom": 74}, {"atoms": "Si2–Si3", "group": "SiH₃", "length_ang": 2.346, "bond_order": 0.97, "charge": 0.39, "angle_from_the_leaving_atom": 76}, {"atoms": "Si2–Si4", "group": "SiH₃", "length_ang": 2.346, "bond_order": 0.97, "charge": 0.39, "angle_from_the_leaving_atom": 77}, {"atoms": "Si2–F6", "group": "F", "length_ang": 1.684, "bond_order": 0.51, "charge": -0.63, "hydrogen_bonds_accepted": 0, "angle_from_the_leaving_atom": 178}], "other_changing_bonds": [{"atoms": "H5–H17", "length_ang": 0.922, "bond_order": 0.59}, {"atoms": "F7–H17", "length_ang": 1.31, "bond_order": 0.27}]}, {"point": "the products' complex", "molecules": "Si₄H₉F₂⁻ + H₂", "free_energy_at_25_C_kJ_per_mol": {"ωB97M-V": -48.8, "PBE0-D3(BJ)": -22.5, "r²SCAN-D4": -41.6, "LC-ωPBE-D3(BJ)": -29.6, "CCSD(T)": -37.9, "ωB97M-V in C-PCM": -49.5}, "energy_without_thermal_terms_by_ωB97M-V_kJ_per_mol": -72.5, "centre": "Si2", "centre's_charge": 0.67, "centre's_neighbours": [{"atoms": "Si2–H5", "group": "H₂, which leaves", "length_ang": 3.625, "bond_order": 0, "charge": 0.0}, {"atoms": "Si2–Si1", "group": "SiH₃", "length_ang": 2.349, "bond_order": 0.95, "charge": 0.35}, {"atoms": "Si2–Si3", "group": "SiH₃", "length_ang": 2.351, "bond_order": 0.95, "charge": 0.35}, {"atoms": "Si2–Si4", "group": "SiH₃", "length_ang": 2.35, "bond_order": 0.95, "charge": 0.35}, {"atoms": "Si2–F6", "group": "F", "length_ang": 1.781, "bond_order": 0.41, "charge": -0.69, "hydrogen_bonds_accepted": 0}, {"atoms": "Si2–F7", "group": "F", "length_ang": 1.852, "bond_order": 0.35, "charge": -0.7, "hydrogen_bonds_accepted": 0}]}], "barrier": {"at_25_C_kJ_per_mol": {"ωB97M-V": 74.6, "PBE0-D3(BJ)": 80.6, "r²SCAN-D4": 77.3, "LC-ωPBE-D3(BJ)": 90.9, "CCSD(T)": 87.7, "ωB97M-V in C-PCM": 76.4}, "range_over_the_methods_kJ_per_mol": 16.3, "that_range_as_percent_of_ωB97M-V's_barrier": 22, "by_ωB97M-V_it_runs": "from the separate reactants to saddle 2", "its_parts_by_ωB97M-V_kJ_per_mol": {"energy_in_a_vacuum": -35.7, "the_continuum": 72.7, "zero_point_energy": 0.6, "thermal_enthalpy": 1.5, "minus_T_times_entropy": 35.4}, "the_same_rise_by_the_structures'_B3LYP-D4_kJ_per_mol": 85.0}, "rates": [{"celsius": 25, "barrier_by_ωB97M-V_kJ_per_mol": 74.6, "log10_of_the_rate_per_second_with_1_mol_per_L_of_etchant": {"ωB97M-V": -0.3, "PBE0-D3(BJ)": -1.3, "r²SCAN-D4": -0.8, "LC-ωPBE-D3(BJ)": -3.1, "CCSD(T)": -2.6, "ωB97M-V in C-PCM": -0.6}, "log10_of_the_dilute_rate_constant_from_the_separate_reactants_by_ωB97M-V_L_per_mol_s": -0.3}, {"celsius": 80, "barrier_by_ωB97M-V_kJ_per_mol": 81.3, "log10_of_the_rate_per_second_with_1_mol_per_L_of_etchant": {"ωB97M-V": 0.8, "PBE0-D3(BJ)": 0.1, "r²SCAN-D4": 0.6, "LC-ωPBE-D3(BJ)": -1.4, "CCSD(T)": -1.1, "ωB97M-V in C-PCM": 0.6}}], "net_reaction": {"about": "That bond's reaction with the neutral reagent, between separate molecules in the continuum with no explicit water, each at 1 mol/L but for water, which is pure. Against eight measured equilibria, ωB97M-V's net reactions are 28 kJ/mol (109%) too favourable for the four in which HF replaces a borate's OH, and 6 (47%) off on average for the rest. Against the NBS tables (Wagman et al., J. Phys. Chem. Ref. Data 11, Suppl. 2, 1982), ωB97M-V in SMD hydrates a lone HF 14 kJ/mol (43%) too weakly, and a water 4 kJ/mol (16%) too strongly, which by itself makes the side with HF too high.", "smiles": "F + [SiH3][SiH]([SiH3])[SiH3] >> F[Si]([SiH3])([SiH3])[SiH3] + [H][H]", "free_energy_at_25_C_kJ_per_mol": {"ωB97M-V": -65.8, "PBE0-D3(BJ)": -56.1, "r²SCAN-D4": -70.6, "LC-ωPBE-D3(BJ)": -60.0, "CCSD(T)": -62.2, "ωB97M-V in C-PCM": -70.2}, "energy_without_thermal_terms_by_ωB97M-V_kJ_per_mol": -60.6}, "starts_in_the_search": 11980, "series": ["Si–H, with H or SiH₃ on the centre, in which what changes is the number of SiH₃ groups on the centre", "Si–H, with OH or SiH₃ on the centre, in which what changes is the number of SiH₃ groups on the centre", "Si–H, with F or SiH₃ on the centre, in which what changes is the number of SiH₃ groups on the centre", "Si–H, with SiH₃ or GeH₃ on the centre, in which what changes is the number of GeH₃ groups on the centre", "M–H with three M′H₃ groups, in which what changes is the elements M and M′", "Si–H, with SiH₃ or OSiH₃ on the centre, in which what changes is the number of OSiH₃ groups on the centre", "Si(SiH₃)₃–H with each etchant"], "structures_ang": {"the separate cluster": ["Si -0.854 -2.035 -0.219", "Si -0.554 0.232 0.304", "Si -0.176 1.452 -1.663", "Si 1.281 0.477 1.745", "H 0.366 -2.557 -0.890", "H -1.093 -2.835 1.012", "H -2.010 -2.222 -1.136", "H -1.780 0.748 0.977", "H 1.048 0.942 -2.337", "H 0.017 2.896 -1.365", "H -1.322 1.314 -2.602", "H 1.491 1.907 2.096", "H 1.077 -0.292 3.001", "H 2.510 -0.028 1.078"], "the reactants' complex": ["Si 1.091 -0.654 1.793", "Si 0.863 0.757 -0.063", "Si 0.955 -0.380 -2.111", "Si -1.133 1.978 0.075", "H 1.972 1.760 -0.030", "F -0.818 -1.795 -0.176", "F -2.832 -1.901 0.895", "H 1.688 -1.966 1.435", "H 2.012 -0.015 2.780", "H -0.198 -0.873 2.497", "H 1.826 0.379 -3.056", "H -0.379 -0.486 -2.752", "H 1.545 -1.736 -1.975", "H -1.219 2.719 1.364", "H -2.313 1.081 -0.021", "H -1.219 2.974 -1.028", "H -1.842 -1.841 0.372"], "saddle 1": ["Si 0.770 -1.264 2.043", "Si -0.660 -0.080 0.620", "Si 1.409 0.822 -0.545", "Si -1.201 -1.097 -1.417", "H -0.977 1.369 0.855", "F -1.516 3.326 -1.091", "F -2.161 -0.537 1.465", "H 0.130 -2.231 2.987", "H 1.574 -0.331 2.885", "H 1.744 -2.043 1.224", "H 2.154 0.015 -1.573", "H 1.031 2.070 -1.311", "H 2.511 1.322 0.352", "H -1.169 -0.115 -2.540", "H -0.174 -2.132 -1.729", "H -2.530 -1.777 -1.491", "H -0.935 2.682 -0.734"], "intermediate 1": ["Si -0.221 -2.189 -0.851", "Si -0.212 0.141 -0.670", "Si 1.860 1.221 -0.686", "Si -1.958 1.136 0.522", "H 0.297 -0.260 0.907", "F -0.733 0.545 -2.296", "F 0.943 -0.469 3.031", "H -0.634 -2.743 -2.176", "H 1.139 -2.733 -0.566", "H -1.140 -2.780 0.164", "H 2.954 0.243 -0.418", "H 2.217 1.926 -1.954", "H 1.920 2.240 0.402", "H -3.012 1.802 -0.300", "H -2.651 0.119 1.365", "H -1.423 2.172 1.453", "H 0.652 -0.372 2.074"], "saddle 2": ["Si -0.262 -2.137 -0.960", "Si -0.255 0.208 -0.867", "Si 1.878 1.139 -0.572", "Si -1.895 1.110 0.548", "H 0.324 -0.459 1.035", "F -0.719 0.693 -2.411", "F 0.884 -0.204 3.180", "H -0.658 -2.624 -2.313", "H 1.089 -2.683 -0.662", "H -1.223 -2.704 0.023", "H 2.889 0.077 -0.324", "H 2.308 1.901 -1.780", "H 1.892 2.076 0.582", "H -2.592 0.035 1.303", "H -1.291 2.051 1.527", "H -2.923 1.861 -0.228", "H 0.554 -0.343 1.920"], "the products' complex": ["Si -0.922 0.646 -1.870", "Si 0.310 0.235 0.088", "Si 2.168 1.585 0.588", "Si -0.007 -1.767 1.276", "H -3.154 -0.810 0.300", "F -0.793 1.174 1.125", "F 1.463 -0.735 -0.990", "H -1.329 -0.629 -2.530", "H -0.095 1.382 -2.872", "H -2.167 1.446 -1.676", "H 1.896 2.708 1.533", "H 3.271 0.778 1.191", "H 2.737 2.197 -0.649", "H 1.283 -2.249 1.853", "H -0.975 -1.685 2.408", "H -0.488 -2.858 0.378", "H -3.199 -1.420 -0.153"]}, "run_times": ["search by a learned potential (OrbMol-v2) plus a model of solvation, 3 runs (14 to 17 atoms): 19 to 1,283 s each on 16 vCPUs (AMD EPYC).", "convergence of saddles, with the descents to their ends, by B3LYP-D4 in C-PCM water, in PySCF, 2 runs (17 atoms): 497 to 1,084 s each on 8 vCPUs (AMD EPYC, Intel Xeon).", "relaxation of the lowest candidates by B3LYP-D4 in C-PCM water, in PySCF, 3 runs (17 atoms): 213 to 317 s each on 8 vCPUs (AMD EPYC).", "vibrations by B3LYP-D4 in C-PCM water, in PySCF, 7 runs (14 to 17 atoms): 98 to 243 s each on 16 vCPUs (AMD EPYC, Intel Xeon).", "relaxation of the lowest candidates by B3LYP-D4 in C-PCM water, in PySCF, 6 runs (2 to 14 atoms): 12 to 68 s each on 4 vCPUs (AMD EPYC).", "search by a learned potential (OrbMol-v2) plus a model of solvation, 3 runs (2 to 3 atoms): 11 to 16 s each on 4 vCPUs (AMD EPYC).", "vibrations by B3LYP-D4 in C-PCM water, in PySCF, 3 runs (2 to 3 atoms): 4 to 7 s each on 4 vCPUs (AMD EPYC).", "def2-TZVPD single points in PySCF, in four functionals in SMD water, and in ωB97M-V also in C-PCM and a vacuum, 10 runs (2 to 17 atoms): 5 to 413 s each on 4 vCPUs (AMD EPYC, Intel Xeon)."]}